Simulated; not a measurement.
{"formula": "Li4TcH5", "space_group": "I4/m", "property": "band gap under pressure", "method": {"name": "r²SCAN, from cells of slightly less and more volume with the shape and atoms relaxed, at 0 K", "program": "dft", "known_error": "In our tests of r²SCAN on nine mostly stiff crystals without moments, the gap's dE/d ln V was on average 1.0 eV from the measured one and its dE/dP 7 meV per GPa, though a soft crystal's error per GPa can be many times that."}, "caution": "Some of these results are doubtful; see the notes after them.", "structure": {"cell": {"a": 6.56, "c": 3.745}, "sites": [["Li", "8h", 0.2159, 0.3782, 0], ["Tc", "2a", 0, 0, 0], ["H", "2b", 0, 0, 0.5], ["H", "8h", 0.0607, 0.7342, 0]], "relaxed_in": "r²SCAN", "starting_structure": "a calculated one from the Alexandria database"}, "values": {"gap_slope_with_pressure_meV_per_GPa": 6.2, "gap_slope_with_log_volume_eV": -0.31, "least_direct_gap_slope_with_log_volume_eV": -1.52, "hydrostatic_bulk_modulus_GPa": 50.9}, "ground_state": {"method": "r²SCAN", "program": "dft", "energy_above_hull_meV_per_atom": 0, "band_gap_eV": 0.96, "magnetic_order": "none"}, "notes_on_the_results": {"notes": ["With 2% less and more volume (steps of 0.02 in ln V), and the shape and atoms relaxed, the pressure changes by +1.04 and −0.99 GPa, which is a bulk modulus of 50.9 GPa. Each 1% of volume changes a by 0.41% and c by 0.18%.", "The r²SCAN gap changes by +6 meV when squeezed and by −6 meV when stretched, so dE/d ln V is −0.31 eV and dE/dP is 6.2 meV per GPa.", "The least direct gap changes by +30 meV when squeezed and by −31 meV when stretched, so its dE/d ln V is −1.52 eV and its dE/dP is 29.8 meV per GPa.", "A slope of under 1 eV in the volume is within the method's error, so even its sign is unsure.", "The remaining notes are on the crystal's structure and ground state.", "At its size, the gap in r²SCAN is typically 20 to 40% too narrow, by our tests, and can be under half the real one."]}, "run_times": {"this_property": ["r²SCAN relaxation in a fixed cell, 5 runs (10 atoms, 500 k-points): from 4 s (3 steps) to 10 s (4 steps) on 16 vCPUs (Intel Xeon), summing to 30 s.", "r²SCAN single point with band energies, 3 runs (10 atoms, bands at 45 k-points): from 7 s (108 k-points) to 9 s (256 k-points) on 4 vCPUs (Intel Xeon), summing to 24 s.", "Together these used 9.6 vCPU-minutes."]}}